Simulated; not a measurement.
{"property": "core-level binding energies and their shifts (XPS)", "surface": "bare Mo(110)", "species": "CH2 (methylene), adsorbed whole. Its C is bonded to 3 Mo of the surface; 1 of its H is bonded to 1 Mo of the surface.", "structure_from": "r²SCAN+rVV10 in our DFT code relaxed it, after a search with a learned potential. It's the lowest structure found in which the adsorbate stays whole, and its reactions, which may lead lower, weren't searched for. In that functional it lies at -4.81 eV from the clean slab and the free adsorbate.", "series": ["Core levels after adsorption of CHx on bare Mo(110), changing the number of H", "Core levels after adsorption of CH2 on the close-packed faces of bare metals, changing the metal", "Core levels after adsorption of CH2 on the metals, nitrides and oxides that meet in selective deposition, changing the surface"], "slab": "The slab was cut from the bulk crystal, with 4 atomic layers. The lowest 2 are held at the bulk's places. Here its cell has 64 Mo, C and 2 H in all, on 1.12 nm², which makes 0.89 of the added species per nm².", "definition": "A binding energy is the energy that takes one electron out of that atom's core shell, with the other electrons relaxed and the nuclei held, as in the main line of an X-ray photoelectron spectrum (XPS). It counts from the Fermi level. For a shift from a gas, the clean face's work function is added. A shift is this line less the other, so that a positive one is a higher binding energy. Its initial-state part is the change in the depth of the shell's Kohn–Sham level without a hole, and its final-state part is the rest, which is negative where the hole is better screened. Satellites, multiplets and vibrations are left out.", "method": "Plane-wave PAW DFT in VASP 6.6.1, in r²SCAN, RPBE and PBEsol, all on that one structure, with a cutoff of 450 eV, real-space projectors, Gaussian smearing of 0.15 eV, a Γ-centred 3×3 mesh, and the Coulomb kernel cut off across the vacuum. The PAW files are Mo_sv, C and H. Each energy is the difference of two self-consistent total energies, with and without the hole (ΔSCF). The hole is spherical and has no spin, and the rest of the core is frozen. The runs have no spin. The electron goes to the Fermi level. Our own classical correction, for a charge and its mirror image with the calculated dipole, takes out the repulsion of the hole's periodic images. Charges are Bader's, from critic2, and count the hole's own. They're only a rough guide to a shift, since a hole makes its atom's basin swell, and the border between two atoms of one element moves easily. So a species' gain of Bader electrons overstates what the hole draws from the slab, most of all where its atom is bonded to the surface. A bond here is a distance within about 0.4 Å of the sum of two covalent radii.", "scale": "The calculation gives only differences, so each functional is made to match one measured line of each element, which no shift depends on: C 1s at 290.84 eV in CH4 gas (as given by Wang and Chong, 2025); Mo 3d5/2 at 227.9 eV from the Fermi level in molybdenum (as given by the X-Ray Data Booklet).", "known_errors": "Our lab check was on faces of metals, clean and with atoms or small molecules. r²SCAN missed 19 measured shifts of the substrate's own top atoms by 0.07 eV on average, or 20% of their mean size (RPBE by 0.06 eV and PBEsol by 0.06 eV), and by 0.1 at most, and had the right sign in 15 of the 15 of 0.2 eV or more. It missed 34 binding energies by 0.20 eV on average, or 0.05% (RPBE by 0.26 eV and PBEsol by 0.27 eV), and by 0.7 at most. In a change of those from one species or surface to another it missed by 0.29 eV, or 23% of the changes' mean size. That met our own marks. On the molecules by which we chose the PAW files, r²SCAN's shifts differed on average from those of all-electron PySCF, whose whole core relaxes, by 0.05 eV for C (1%; 10 molecules; 0.03 eV in the final-state part alone) and 0.17 eV for Mo (3%; 4 molecules; 0.04 eV in the final-state part alone). In tests on Al, Cu or Ru, a line moved by 0.02 eV on average and 0.07 at most with the holes twice as far apart, at the same coverage (6 holes, in PBEsol); by 0.01 eV on average and 0.02 at most with a finer k-mesh (6 holes, in PBEsol); by 0.04 eV on average and 0.14 at most with a cutoff of 600 eV and exact projectors (6 holes, in r²SCAN). At the top of a tall species the holes' distance moved one by 0.11 eV. No thicker slab of a metal was tested. No shift of a surface species from a free molecule was checked against measurements, and such a one also has the error of the face's vacuum level. The lines are for this coverage, and include the field of the species in the other cells. In three PBEsol tests outside metals, a quarter of the coverage moved a line by 0.14 to 0.37 eV, or 14 to 27% of the species' change to the vacuum level. A line also depends on its structure: bonds 0.02 Å shorter moved one molecule's Hf 4f by 0.22 eV.", "substrate": {"about": "Its own lines are of a hole in a supercell of 64 atoms of the bulk crystal, at the slab's calculated lattice. The scales' crystals have lattices of their own, so even a pure metal's line can differ a little from the one that sets its scale.", "binding_energy_eV": {"Mo 3d5/2": {"r²SCAN": 227.9, "RPBE": 227.9, "PBEsol": 227.9}}, "clean_face's_work_function_eV": {"r²SCAN": 4.63, "RPBE": 4.45, "PBEsol": 4.74}, "work_function_with_the_species_in_r²SCAN_eV": 4.43}, "lines": [{"line": "C 1s", "atom": "C1", "which_is": "C in CH2, bonded to 2 H, and to 3 Mo of the surface", "atoms_like_it_with_itself": 1, "bond_lengths_ang": {"H": [1.1, 1.15], "surface Mo": [2.16, 2.18, 2.38]}, "height_over_the_clean_face's_outermost_heavy_atom_ang": 1.5, "binding_energy_eV": {"r²SCAN": 283.35, "RPBE": 283.46, "PBEsol": 283.59}, "shifts": [{"from": "free CH4's C bonded to 4 H", "eV": {"r²SCAN": -2.86, "RPBE": -2.94, "PBEsol": -2.51}, "initial-state_part_in_r²SCAN_eV": 1.89, "final-state_part_in_r²SCAN_eV": -4.75}], "in_r²SCAN": {"bader_charge_without_and_with_the_hole_e": [-0.94, -1.38], "species'_gain_of_bader_electrons_with_the_hole": 0.82, "correction_for_the_hole's_images_already_included_eV": 0.0}}, {"line": "Mo 3d5/2", "atom": "Mo2", "which_is": "surface Mo bonded to H and 10 Mo, and to C of the species", "atoms_like_it_with_itself": 1, "bond_lengths_ang": {"H": [2.03], "Mo": "2.68 to 3.22", "species C": [2.18]}, "height_over_the_clean_face's_outermost_heavy_atom_ang": 0.0, "binding_energy_eV": {"r²SCAN": 227.88, "RPBE": 227.86, "PBEsol": 227.85}, "shifts": [{"from": "the substrate's own line", "eV": {"r²SCAN": -0.01, "RPBE": -0.04, "PBEsol": -0.04}, "initial-state_part_in_r²SCAN_eV": 0.1, "final-state_part_in_r²SCAN_eV": -0.11}], "in_r²SCAN": {"bader_charge_without_and_with_the_hole_e": [0.2, -0.24], "correction_for_the_hole's_images_already_included_eV": 0.0}}, {"line": "Mo 3d5/2", "atom": "Mo3", "which_is": "surface Mo bonded to 10 Mo, and to C of the species", "atoms_like_it_with_itself": 2, "bond_lengths_ang": {"Mo": "2.69 to 3.15", "species C": [2.38]}, "height_over_the_clean_face's_outermost_heavy_atom_ang": 0.1, "binding_energy_eV": {"r²SCAN": 227.78, "RPBE": 227.76, "PBEsol": 227.76}, "shifts": [{"from": "the substrate's own line", "eV": {"r²SCAN": -0.12, "RPBE": -0.14, "PBEsol": -0.13}, "initial-state_part_in_r²SCAN_eV": 0.01, "final-state_part_in_r²SCAN_eV": -0.13}], "in_r²SCAN": {"bader_charge_without_and_with_the_hole_e": [0.2, -0.24], "correction_for_the_hole's_images_already_included_eV": 0.0}}], "agreement_of_the_functionals": {"shifts_whose_sign_they_agree_on": 2, "shifts_whose_sign_they_disagree_on": 0, "other_shifts_within_0.1_eV_of_zero_in_one_or_more": 1, "their_mean_span": "0.16 eV, or 16% of the shifts' mean size"}, "clean_face's_top_atoms'_binding_energies_in_r²SCAN_eV": ["Mo bonded to 10 Mo, 0.0 Å deep: 227.71", "Mo bonded to 14 Mo, 2.1 Å deep: 228.03"], "structure": {"about": "In Å, with z along the outward normal. The atoms with lines are numbered, and the rest of the species and the slab's nearest atoms follow.", "cell_ang": [[10.891, 0.0, 0.0], [-3.63, 10.268, 0.0], [0.0, 0.0, 19.0]], "atoms": ["C1 0.00 0.00 0.00", "Mo2 -0.74 -1.46 -1.44", "Mo3 -1.60 1.10 -1.39", "H 0.06 0.58 0.93", "H -0.02 -1.07 0.42", "Mo 1.15 1.15 -1.42", "Mo -1.63 -2.75 -3.62", "Mo -2.52 -0.16 -3.58", "Mo 0.20 -0.16 -3.60", "Mo -3.44 -1.44 -1.46", "Mo -0.70 2.40 -3.58", "Mo 0.20 -4.01 -1.46", "Mo -4.31 1.11 -1.46", "Mo -2.50 3.67 -1.46", "Mo 2.04 -1.44 -1.40", "Mo 1.10 -2.73 -3.58", "Mo -2.52 -4.01 -1.47", "Mo -3.42 2.40 -3.58", "Mo 0.20 3.69 -1.46"]}, "run_times": ["the ground state of a slab in VASP, in PBEsol and then RPBE and then r²SCAN (67 atoms): 1,978 s on 16 vCPUs (AMD EPYC).", "a core hole of a slab in VASP, in PBEsol and then RPBE and then r²SCAN, 3 runs (67 atoms): 1,690 to 2,733 s each on 16 vCPUs (AMD EPYC, Intel Xeon)."]}